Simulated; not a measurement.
{"series": "The Σ27 (115)[1-10] symmetric tilt boundary in fcc crystals", "what_changes": "the crystal", "about": "These values are gathered from the members' own records, and the series may have further members that aren't given here. A pair of members is compared in the methods that have both. The methods disagree on it if two put it in opposite orders, each by more than any stated margin, and it's otherwise too close to tell if one is within that margin. Signs are counted likewise. A percentage is null where the mean size is within the margin. Agreement between methods doesn't show that they're right.", "quantities": [{"quantity": "the boundary's energy, in J/m²", "methods_and_checks": [{"for": ["Al", "Cu", "Ir"], "about": "DFT at 0 K in the DFT code, on the lowest form that a search with potentials found, but for any that was set aside. r²SCAN relaxed it, and PBEsol and RPBE are single points, scaled to their own bulk volumes. The parted faces keep the boundary's repeat, with no larger reconstruction, and may keep part of the boundary. This sort missed its lab check, of clean boundaries in metals. The median of three of our higher-energy boundaries stood for a polycrystal. The energies were measured hot, and ours are at 0 K. Works of separation are unchecked."}, {"for": ["Co", "Ni", "Pd", "Pt"], "about": "DFT at 0 K in the DFT code, on the lowest form that a search with potentials found, but for any that was set aside. The parted faces keep the boundary's repeat, with no larger reconstruction, and may keep part of the boundary. This sort missed its lab check, of clean boundaries in metals. The median of three of our higher-energy boundaries stood for a polycrystal. The energies were measured hot, and ours are at 0 K. Works of separation are unchecked."}], "members": [{"member": "Al", "r²SCAN": 0.567, "PBEsol": 0.462, "RPBE": 0.413}, {"member": "Co"}, {"member": "Cu", "note": "The grains are distorted even in their middles (an atom's neighbours lie up to 0.22 Å from their places), so the two boundaries interact. ", "r²SCAN": 0.767, "PBEsol": 0.784, "RPBE": 0.618}, {"member": "Ir", "r²SCAN": 1.663, "PBEsol": 1.795, "RPBE": 1.51}, {"member": "Ni"}, {"member": "Pd"}, {"member": "Pt"}]}, {"quantity": "the work of separation, in J/m²", "methods_and_checks": [{"for": ["Al", "Cu", "Ir"], "about": "DFT at 0 K in the DFT code, on the lowest form that a search with potentials found, but for any that was set aside. r²SCAN relaxed it, and PBEsol and RPBE are single points, scaled to their own bulk volumes. The parted faces keep the boundary's repeat, with no larger reconstruction, and may keep part of the boundary. This sort missed its lab check, of clean boundaries in metals. The median of three of our higher-energy boundaries stood for a polycrystal. The energies were measured hot, and ours are at 0 K. Works of separation are unchecked."}, {"for": ["Co", "Ni", "Pd", "Pt"], "about": "DFT at 0 K in the DFT code, on the lowest form that a search with potentials found, but for any that was set aside. The parted faces keep the boundary's repeat, with no larger reconstruction, and may keep part of the boundary. This sort missed its lab check, of clean boundaries in metals. The median of three of our higher-energy boundaries stood for a polycrystal. The energies were measured hot, and ours are at 0 K. Works of separation are unchecked."}], "members": [{"member": "Al", "r²SCAN": 1.7, "PBEsol": 1.84, "RPBE": 1.39}, {"member": "Co"}, {"member": "Cu", "note": "The grains are distorted even in their middles (an atom's neighbours lie up to 0.22 Å from their places), so the two boundaries interact. ", "r²SCAN": 3.08, "PBEsol": 3.25, "RPBE": 2.17}, {"member": "Ir", "r²SCAN": 4.7, "PBEsol": 4.94, "RPBE": 3.81}, {"member": "Ni"}, {"member": "Pd"}, {"member": "Pt"}]}, {"quantity": "the excess volume, in Å³/Å²", "methods_and_checks": [{"for": ["Al", "Cu", "Ir"], "about": "DFT at 0 K in the DFT code, on the lowest form that a search with potentials found, but for any that was set aside. r²SCAN relaxed it, and PBEsol and RPBE are single points, scaled to their own bulk volumes. The parted faces keep the boundary's repeat, with no larger reconstruction, and may keep part of the boundary. This sort missed its lab check, of clean boundaries in metals. The median of three of our higher-energy boundaries stood for a polycrystal. The energies were measured hot, and ours are at 0 K. Works of separation are unchecked."}, {"for": ["Co", "Ni", "Pd", "Pt"], "about": "DFT at 0 K in the DFT code, on the lowest form that a search with potentials found, but for any that was set aside. The parted faces keep the boundary's repeat, with no larger reconstruction, and may keep part of the boundary. This sort missed its lab check, of clean boundaries in metals. The median of three of our higher-energy boundaries stood for a polycrystal. The energies were measured hot, and ours are at 0 K. Works of separation are unchecked."}], "members": [{"member": "Al", "r²SCAN": 0.2}, {"member": "Co"}, {"member": "Cu", "note": "The grains are distorted even in their middles (an atom's neighbours lie up to 0.22 Å from their places), so the two boundaries interact. "}, {"member": "Ir", "r²SCAN": 0.34}, {"member": "Ni"}, {"member": "Pd"}, {"member": "Pt"}]}]}